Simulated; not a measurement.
{"formula": "Na2IrO3", "space_group": "C2/m", "property": "the optical frequencies, with the atoms that move in each", "method": {"name": "lattice dynamics at Γ, starting from the crystal as relaxed in BLYP", "program": "our DFT code", "run_in": "BLYP", "as_run": ["Our DFT code calculated the vibrations at Γ by perturbation theory in BLYP, for the relaxed crystal, in its magnetic order."], "in_general": "The harmonic frequencies at the zone centre of the primitive cell are calculated in the ground state's own method and magnetic order, for a metal or an insulator. They leave out the longitudinal shift, anharmonicity and the rest of the zone, so they can't show that a crystal is stable. Against 15 or more crystals' measurements, r²SCAN's and HSE06's highest frequency was typically 2 or 3% off, more if soft. Our DFT code gives the force constants, or VASP the forces on displaced atoms, from which our own scripts take them. The scripts impose the crystal's symmetry and the acoustic sum rule, and find the modes.", "caveats": ["The ground state's runs didn't search the filling of the open d or f shell, so a state of lower energy, perhaps with a gap, may have been missed."]}, "notes": ["Our DFT code calculated the vibrations at Γ by perturbation theory in BLYP, for the relaxed crystal, in its magnetic order."], "values": {"lowest_optical_vibration_at_Γ_in_cm⁻¹": 98, "highest_vibration_at_Γ_without_the_longitudinal_shift_in_cm⁻¹": 520}, "structure": {"cell": {"a": 5.595, "b": 9.666, "c": 5.691, "beta": 109.64}, "sites": [["Na", "2a", 0, 0, 0], ["Na", "2d", 0, 0.5, 0.5], ["Na", "4g", 0, 0.3389, 0], ["Ir", "4h", 0, 0.1669, 0.5], ["O", "4i", 0.2018, 0, 0.7072], ["O", "8j", 0.2454, 0.1853, 0.2964]], "relaxed_in": "BLYP", "starting_structure": "a calculated one from the Materials Project"}, "notes_on_the_results": {"notes": ["Optical vibrations at Γ in cm⁻¹, each with the element that has the largest share of its kinetic energy: 98 (88% Na), 129 (88% Na), 136 (80% Na), 143 (52% Ir), 161 (56% Na), 183 (60% Ir), 185 (90% Na), 187 (87% Ir), 194 (87% Na), 220 (51% Na), 221 (73% Na), 226 (85% Na), 240 (95% Na), 244 (88% Na), 247 (86% Na), 330 (97% O), 332 (86% O), 334 (69% O), 359 (91% O), 363 (91% O), 373 (98% O), 376 (84% O), 381 (74% O), 406 (95% O), 407 (97% O), 416 (98% O), 425 (99% O), 429 (97% O), 438 (100% O), 449 (80% O), 462 (92% O), 465 (92% O), 520 (100% O).", "Each element's frequency in cm⁻¹, if one of its atoms moved in every primitive cell, all in step, with the other atoms held, as a root mean square over sites and directions: Na 210, Ir 191 and O 394. The root mean square of all the frequencies at Γ, with the three acoustic ones as zero, is 313 cm⁻¹."]}, "run_times": {"this_calculation": ["Our DFT code, BLYP DFPT Γ-point phonons with their ground state (24 atoms, 300 k-points, spin-polarised): 2.2 h on 16 vCPUs (AMD EPYC)."]}}